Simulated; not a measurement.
{"formula": "Fe5Co", "space_group": "P2/m", "property": "relaxed structure and formation energy", "method": {"name": "r²SCAN", "program": "dft", "known_error": "On magnetic metals in our tests, it missed measured formation enthalpies by 0.08 eV per atom and volumes by 2% on average. Its competing phases and elements may have used any of our builds. Put on one zero, their energies agreed within 0.13 meV per atom in nine of ten, but about one magnetic run in fifty ended in another state."}, "notes": ["A learned potential took the relaxation's first steps, and DFT finished it. No distortion of lower symmetry was looked for, except any that an order of spins or orbitals brings, so the crystal may be unstable against one.", "The hull is built from a list of measured and predicted phases of these elements, in the same method. Most of those were relaxed by a learned potential and then loosely by DFT, which in a few left the potential's cell as it was.", "In our tests the cohesive energies of 22 transition metals missed by 0.4 eV per atom on average, and a compound carries its elements' errors in proportion.", "The states at the Fermi level are averaged over about 0.1 eV.", "A label such as Fe1 counts that element's sites, in the structure's order.", "The formation energy is relative to ferromagnetic bcc Fe and ferromagnetic fcc Co (lower in r²SCAN than its usual form).", "r²SCAN puts the magnetic metals Cr, Fe and Co too low in energy beside many of their compounds, so one that has been made can seem unstable, most of all where that element is among its competing phases. In our tests, the formation energies of CoSb, Co₂P, Zr₂Co, HfCo₂, FeGe, FeSi and Cr₃Si lay about 0.1 to 0.2 eV per atom above measured ones, but those of Pt's alloys with Cr or Fe (CrPt₃, FePt, FePt₃ and Fe₃Pt) lay about as far below.", "r²SCAN can give a metal moments that are too large, or that the real one lacks, and can choose the wrong order."], "structure": {"cell": {"a": 2.48, "b": 4.02, "c": 6.953, "beta": 90.43}, "sites": [["Fe", "1a", 0, 0, 0], ["Fe", "2m", 0.3212, 0, 0.3351], ["Fe", "2n", 0.3297, 0.5, 0.8315], ["Co", "1f", 0, 0.5, 0.5]], "relaxed_in": "r²SCAN", "before_relaxation": {"source": "a calculated one from the Alexandria database", "space_group": "P2/m", "cell": {"a": 2.467, "b": 4.025, "c": 6.967, "beta": 90.21}, "sites": [["Fe", "1a", 0, 0, 0], ["Fe", "2m", 0.33, 0, 0.3345], ["Fe", "2n", 0.3302, 0.5, 0.8321], ["Co", "1f", 0, 0.5, 0.5]]}}, "values": {"formation_energy_eV_per_atom": -0.068, "energy_above_hull_meV_per_atom": 22, "cohesive_energy_eV_per_atom": 4.74, "band_gap_eV": 0.0, "states_at_fermi_level_per_eV_per_atom": 0.57, "unenhanced_sommerfeld_coefficient_mJ_per_K2_per_mol_of_atoms": 1.33, "density_g_per_cm3": 8.1, "volume_Å3_per_atom": 11.55, "magnetic_order": "ferromagnetic", "kind_of_order_is_decided_in_this_method": true, "net_moment_μB_per_formula_unit": 15.04, "dimensions_of_bonding": 3, "is_polar": false, "nearest_neighbours_Å": {"Fe–Co": 2.44, "Fe–Fe": 2.45}, "neighbours": {"Fe1": "14 Fe (8 at 2.46 to 2.48 and 6 at 2.85 to 2.88 Å)", "Fe2": "4 Co (2 at 2.45 and 2 at 2.86 Å) and 10 Fe (6 at 2.45 to 2.48 and 4 at 2.80 to 2.88 Å)", "Fe3": "2 Co at 2.44 and 2.85 Å and 12 Fe (7 at 2.47 to 2.48 and 5 at 2.82 to 2.87 Å)", "Co": "12 Fe (6 at 2.44 to 2.45 and 6 at 2.85 to 2.86 Å) and 2 Co at 2.48 Å"}, "lowest_mixture_of_other_formulas": [{"formula": "Fe4Co", "space_group": "I4/mmm", "share_of_atoms": 0.833, "formation_energy_eV_per_atom": -0.109, "structure_is_from": "Alexandria"}, {"formula": "Fe", "share_of_atoms": 0.167}], "energy_above_that_mixture_meV_per_atom": 22}, "notes_on_the_results": {"notes": ["Another structure of this formula, one from Alexandria in space group Cmmm, lies 17 meV per atom below the crystal. That structure has a formation energy of −0.086 eV per atom and 11.5 Å³ per atom, and is listed with 6 atoms in its primitive cell. On its own mesh of k-points, that structure's gap is zero in r²SCAN."]}, "run_times": {"relaxation_and_ground_state": ["The learned potential PET-OMat, first guess at the structure, which DFT may not use (6 atoms): 7 s on 4 vCPUs (Intel Xeon).", "r²SCAN single point, 11 runs (6 atoms): from 8 s (448 k-points, light settings) to 52 s (448 k-points, spin-polarised, light settings) on 4 vCPUs (AMD EPYC), summing to 3.1 min.", "r²SCAN single point, 28 runs (spin-polarised): from 7 s (12 atoms, 224 k-points, light settings) to 24 s (12 atoms, 240 k-points, light settings) on 16 vCPUs (AMD EPYC), summing to 6.4 min.", "r²SCAN relaxation, 5 runs (spin-polarised): from 11 s (6 atoms, 528 k-points, 6 steps) to 63 s (12 atoms, 264 k-points, 12 steps) on 16 vCPUs (AMD EPYC), summing to 2.9 min.", "r²SCAN single point with band energies, 2 runs (6 atoms, 1,260 k-points, bands at 408 k-points, spin-polarised): 20 to 21 s each on 16 vCPUs (AMD EPYC).", "Together these used 2.9 vCPU-hours."]}}